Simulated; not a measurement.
{"formula": "Cd5ZnBr12", "space_group": "C2/m", "property": "relaxed structure and formation energy", "method": {"name": "r²SCAN+rVV10", "program": "dft", "known_error": "On layered crystals in our tests, it missed measured formation enthalpies by 0.08 eV per atom and volumes by 1.9% on average. Its competing phases and elements may have used any of our builds. Put on one zero, their energies agreed within 0.13 meV per atom in nine of ten, but about one magnetic run in fifty ended in another state."}, "notes": ["A learned potential took the relaxation's first steps, and DFT finished it. No distortion of lower symmetry was looked for, except any that an order of spins or orbitals brings, so the crystal may be unstable against one.", "The hull is built from a list of measured and predicted phases of these elements, in the same method. Most of those were relaxed by a learned potential and then loosely by DFT, which in a few left the potential's cell as it was.", "A label such as Cd1 counts that element's sites, in the structure's order.", "The formation energy is relative to hcp Cd, hcp Zn and solid Br₂.", "Our list of phases has no other structure of this formula, so none was compared.", "The gap of a halide in r²SCAN+rVV10 is typically 25 to 35% too narrow, by our tests."], "caution": "Some of these results are doubtful; see the notes after them.", "structure": {"cell": {"a": 6.823, "b": 11.818, "c": 12.752, "beta": 100.27}, "sites": [["Cd", "2a", 0, 0, 0], ["Cd", "4g", 0, 0.3329, 0], ["Cd", "4h", 0, 0.1667, 0.5], ["Zn", "2d", 0, 0.5, 0.5], ["Br", "4i", 0.2235, 0, 0.6208], ["Br", "4i", 0.3749, 0, 0.1256], ["Br", "8j", 0.1986, 0.3416, 0.6207], ["Br", "8j", 0.1243, 0.1668, 0.8731]], "relaxed_in": "r²SCAN+rVV10", "before_relaxation": {"source": "a calculated one from the Alexandria database", "space_group": "C2/m", "cell": {"a": 6.935, "b": 12.024, "c": 13.967, "beta": 90.04}, "sites": [["Cd", "2a", 0, 0, 0], ["Cd", "4g", 0, 0.3334, 0], ["Cd", "4h", 0, 0.1667, 0.5], ["Zn", "2d", 0, 0.5, 0.5], ["Br", "4i", 0.1837, 0, 0.6095], ["Br", "4i", 0.3336, 0, 0.1146], ["Br", "8j", 0.1585, 0.3417, 0.6096], ["Br", "8j", 0.1663, 0.1667, 0.8853]]}}, "values": {"formation_energy_eV_per_atom": -1.031, "energy_above_hull_meV_per_atom": 11, "cohesive_energy_eV_per_atom": 2.48, "band_gap_eV": 3.48, "density_g_per_cm3": 5.21, "volume_Å3_per_atom": 28.11, "magnetic_order": "none", "dimensions_of_bonding": 2, "is_polar": false, "nearest_neighbours_Å": {"Zn–Br": 2.64, "Cd–Br": 2.77}, "neighbours": {"Cd1, Cd2 and Cd3": "6 Br at 2.77 to 2.78 Å [CdBr₆ octahedron, angles 84 to 93°]", "Zn": "6 Br at 2.64 Å [ZnBr₆ octahedron]", "Br1 and Br3": "1 Zn at 2.64 Å and 2 Cd at 2.78 Å", "Br2 and Br4": "3 Cd at 2.77 to 2.78 Å"}, "shortest_distances_of_other_pairs_Å": {"Cd–Cd": 3.93, "Cd–Zn": 3.94}, "lowest_mixture_of_other_formulas": [{"formula": "CdBr2", "space_group": "P6_3mc", "share_of_atoms": 0.833, "formation_energy_eV_per_atom": -1.048, "structure_is_from": "the Materials Project"}, {"formula": "ZnBr2", "space_group": "I4_1/acd", "share_of_atoms": 0.167, "formation_energy_eV_per_atom": -1.011, "structure_is_from": "the Materials Project"}], "energy_above_that_mixture_meV_per_atom": 11}, "notes_on_the_results": {"notes": ["Through their 6 Br, Cd1 and Cd2 each share edges with 6 Cd. Through its 6 Br, Cd3 shares edges with 3 Cd and 3 Zn. Through its 6 Br, Zn shares edges with 6 Cd.", "The strongest bonds, judged by their lengths, form layers, and the shortest contact between those is Br–Br at 3.85 Å.", "No moments survive from a start with parallel spins.", "Whether the band gap is direct is left open, since the calculated cell is nearly 3 copies of a smaller one, whose bands it folds together."]}, "run_times": {"relaxation_and_ground_state": ["The learned potential PET-MAD, first guess at the structure, which DFT may not use (18 atoms): 15 s on 4 vCPUs (Intel Xeon).", "r²SCAN+rVV10 single point (18 atoms, 16 k-points, spin-polarised): 35 s on 4 vCPUs (Intel Xeon).", "r²SCAN+rVV10 relaxation, 3 runs (18 atoms): from 8 s (24 k-points, 3 steps) to 14 s (105 k-points, 2 steps) on 16 vCPUs (Intel Xeon), summing to 35 s.", "r²SCAN+rVV10 single point with band energies, 2 runs (18 atoms, 24 k-points): 16 s (bands at 55 k-points) and 17 s (bands at 32 k-points) on 16 vCPUs (Intel Xeon).", "Together these used 21 vCPU-minutes."]}}